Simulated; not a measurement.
{"formula": "Sc5Pt2", "space_group": "Ibam", "property": "optical response and colour of a metal", "method": {"name": "r²SCAN", "program": "dft", "known_error": "In our tests on 21 metals, its reflectance near 633 nm missed the measured one by 4 percentage points in the median, but by 19 to 28 in copper, TiN and AuAl₂, and in an earlier test by 38 in VN."}, "notes": ["The spectrum is that of independent particles, without local fields or spin–orbit coupling. The free electrons' damping isn't calculated, but taken as 0.1 eV. The transitions between bands are smeared by 0.1 eV, and their lifetimes, which would smooth peaks and dips, are left out.", "A reflectance is a flat surface's at normal incidence, and the colour is that of its mirror reflection in daylight. They and ε are means over polarisations. The film is free-standing and has that mean ε, and the sunlight is AM1.5G. The sphere is far smaller than the wavelength, and a value for a range is a mean over photon energy.", "The lowest plasmon is taken as the first energy at which ε₁ rises through zero with an ε₂ under 2, or under 5 if that zero is sharp. The strongest peak of energy loss can lie far higher. Over 8 eV ε₁ often grazes zero, so the plasmon can be many eV wide, and another zero could have counted. Its energy hasn't been tested against measurement."], "values": {"unscreened_plasma_energy_of_free_electrons_eV": 1.96, "least_unscreened_plasma_energy_over_polarisations_eV": 1.69, "polarisation_of_plasmon_and_onset": "along a", "lowest_plasmon_eV": 12.47, "interband_onset_eV": null, "reflectance_percent": {"450 nm": 41, "550 nm": 46, "633 nm": 51, "650 nm": 51}, "permittivity_at_633_nm": {"ε1": 0.07, "ε2": 18}, "interband_ε2": {"0.5 eV": 26, "0.75 eV": 30, "1 eV": 23, "1.25 eV": 27, "1.5 eV": 24, "2 eV": 17, "3 eV": 9.9, "5 eV": 11}, "colour_CIELAB": {"L*": 73, "a*": 4, "b*": 6, "C*": 7}, "sunlight_absorbed_by_an_opaque_piece_percent": 51, "daylight_through_a_10_nm_film_percent": 34, "width_of_hyperbolic_range_eV": 0.0, "absorption_of_a_small_sphere_in_water_um2_per_um3": {"400 to 700 nm": 17, "700 to 1350 nm": 5.3}, "mean_interband_ε2_from_800_to_2500_nm": 26}, "structure": {"cell": {"a": 6.59, "b": 13.698, "c": 6.358}, "sites": [["Sc", "4a", 0, 0, 0.25], ["Sc", "8g", 0, 0.2302, 0.25], ["Sc", "8j", 0.148, 0.4132, 0], ["Pt", "8j", 0.247, 0.6243, 0]], "relaxed_in": "r²SCAN", "starting_structure": "a calculated one from the Alexandria database"}, "ground_state": {"method": "r²SCAN", "program": "dft", "energy_above_hull_meV_per_atom": 25, "magnetic_order": "none"}, "notes_on_the_results": {"notes": ["The free electrons' plasma energy is 1.96 eV (2.3 along a, 1.7 along b and 1.8 along c). The plasmon is given for light polarised along a, where the crystal conducts best. That polarisation's ε₁ first rises through zero at 0.50 eV, but with an ε₂ of 29 that is too damped to count as a plasmon. The lowest zero that is sharp, or has little loss, is the plasmon at 12.47 eV.", "Up to 8 eV, the mean ε₂ of the transitions between bands has a local peak of 12 at 4.7 eV. For light polarised along a, the ε₂ of the transitions between bands is already over 1 at 0.3 eV, the lowest energy that is looked at, so no onset is given. A clear window, in which it stays under 1 just above the plasmon, is looked for only where the plasmon lies under 5 eV.", "At 633 nm, by axis, ε is −1.9 + 24i along a, 0.16 + 19i along b and 1.9 + 12i along c. Depending on the polarisation, it reflects 58% along a, 53% along b and 42% along c, a contrast of 16 points.", "The absorption of a small sphere of it in water has no strong, clear peak between 0.5 and 5 eV, but rises to 49 μm² per μm³ by 5 eV. The sphere's plasmon needs ε₁ near −3.5 and a small ε₂.", "From 1.91 eV to 2.50 eV, ε₁ is negative for one polarisation and positive for another, and that is the widest of several such stretches. But to count as hyperbolic it has to be larger in size than ε₂ in both, and no such range is 0.05 eV wide. Within that stretch it comes nearest at 2.24 eV, where ε is −5.2 + 14i along a, −0.84 + 14i along b and 4.1 + 8.0i along c."]}, "run_times": {"this_property": ["r²SCAN single point with independent-particle optics (14 atoms, 240 k-points, 120-point k-mesh for the optics, 244 bands, k·p interpolation between the k-points): 2.7 min on 4 vCPUs (AMD EPYC)."]}}